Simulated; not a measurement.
{"formula": "SrMg2F6", "space_group": "P-31m", "property": "refractive index and optical absorption", "method": {"name": "r²SCAN by independent particles, moved to HSE06's gap, without excitons, local fields, phonons or spin–orbit coupling", "program": "dft", "known_error": "In our tests on 54 crystals with direct gaps over 1.2 eV, it missed the refractive index measured below the gap by 3% on average, while Abbe numbers were about a quarter too high, and absorption near the edge was often only half the measured."}, "notes": ["The onsets rest on HSE06's gap, which is too narrow in such halides, and leave out excitons, which lower a real edge and so take back part of that error. In our tests on five, that gap lay from 1.5 eV under the measured edge of absorption to 0.3 above it.", "The remaining notes are on the crystal's structure and ground state.", "The gap of a halide in r²SCAN is typically 25 to 35% too narrow, by our tests."], "values": {"refractive_index_at_long_wavelengths": 1.38, "electronic_permittivity": 1.91, "refractive_index_at_589_nm": 1.39, "birefringence_at_long_wavelengths": 0.0, "birefringence_at_589_nm": 0.0, "abbe_number": 120, "onset_of_direct_absorption_at_1_per_μm_eV": 9.5, "onset_above_band_gap_eV": 0.12, "onset_of_direct_absorption_at_10_per_μm_eV": 9.91, "direct_absorption_at_589_nm_per_μm": 0, "efficiency_of_an_ideal_solar_cell_0.5_μm_thick_by_direct_absorption_percent": 0.0}, "structure": {"cell": {"a": 5.227, "c": 5.181}, "sites": [["Sr", "1a", 0, 0, 0], ["Mg", "2d", "1/3", "2/3", 0.5], ["F", "6k", 0.3681, 0, 0.2904]], "relaxed_in": "r²SCAN", "starting_structure": "a calculated one from the Alexandria database"}, "ground_state": {"method": "r²SCAN", "program": "dft", "energy_above_hull_meV_per_atom": 21, "magnetic_order": "none"}, "notes_on_the_results": {"notes": ["Every transition is moved up by 1.38 eV, which makes the least direct gap 9.48 eV, as in HSE06. The band gap in HSE06 is 9.38 eV, and without phonons nothing is absorbed between the two.", "The transition across r²SCAN's least direct gap, at Γ, is allowed: its Kane energy 2|p|²/m is 2.62 eV, as a mean over polarisations (0.00 across c and 7.9 along c). Another strong transition lies only 0.04 eV higher, and isn't counted.", "The polarisations' onsets lie close together: their spread, from where one reaches 1 per μm to where all do, is 0.04 eV.", "Up to 16 eV, the mean ε₂, smoothed, has peaks of 1.5 at 12.7 eV and 1.6 at 14.0 eV."]}, "run_times": {"this_property": ["HSE06 single point with band energies (9 atoms, 4×4×4 k-mesh, bands at 1 k-point): 13 s on 16 vCPUs (AMD EPYC).", "r²SCAN single point with independent-particle optics, 2 runs (9 atoms, 150 k-points): 8 s (1 k-point for the optics, 28 empty bands) and 1.8 min (38 empty bands) on 4 vCPUs (AMD EPYC).", "Together these used 11 vCPU-minutes."]}}